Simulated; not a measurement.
{"formula": "In4As3P", "space_group": "P-43m", "property": "vacancy", "of": {"defect": "P vacancy", "charge": 0}, "method": {"name": "r²SCAN+rVV10 supercell, relaxed in a fixed cell", "program": "dft", "known_error": "In 25 pure metals the vacancy's energy was 0.3 eV from the measured one on average and up to 1.1 eV off, and five vacancies other than O's in compounds with a gap were 0.2 to 1.1 eV too low; no alloy or metallic compound was checked, and of magnetic compounds only two oxides, whose O vacancies were 0.3 and 0.9 eV too high."}, "notes": ["It is in a supercell of 64 atoms that repeats every 12.1 Å.", "In the compound the chemical potential of P is at most its element's, and wherever it is lower, the vacancy costs less by as much.", "This functional tends to spread electrons that may really be localised, with a distortion and a deep level, and no starting structure was made to localise one.", "Only the neutral defect was calculated, though in a crystal with a gap a charged one may cost less."], "caution": "Some of these results are doubtful; see the notes after them.", "values": {"formation_energy_with_its_atom_put_in_its_element_eV": 2.78, "element_as": "black P (space group Cmce; measured enthalpies usually start from red P or else from white P, which lies higher)", "change_of_net_moment_muB": null}, "structure": {"cell": {"a": 6.032}, "sites": [["In", "4e", 0.246, 0.246, 0.246], ["As", "3c", 0, 0.5, 0.5], ["P", "1a", 0, 0, 0]], "relaxed_in": "r²SCAN+rVV10", "starting_structure": "an ordered model of a disordered alloy, made by putting other elements into a structure from the Materials Project or the Crystallography Open Database and relaxing it with the learned potential PET-OMat"}, "ground_state": {"method": "r²SCAN+rVV10", "program": "dft", "energy_above_hull_meV_per_atom": 3, "magnetic_order": "none"}, "notes_on_the_results": {"notes": ["Relaxing moves the nearest atoms: 4 In by 0.26 Å inwards on average.", "It has no moment in this cell, where both spins share an odd number of electrons equally, though a lone vacancy would have at least one unpaired. The crystal's gap in r²SCAN+rVV10 is 0.35 eV, and the vacancy leaves 1.0 electrons in the conduction band or near it. Electrons or holes crowd the band of so small a cell, and an estimate of that, 0.30 eV, has been taken off the energy. Even so, the vacancy's energy can lie 0.5 eV from a lone one's.", "A learned potential (PET-OMat) gave DFT its first guess, and found no other low minimum by pushing the atoms around this vacancy.", "The remaining notes are on the crystal's structure and ground state.", "In r²SCAN+rVV10, a gap as narrow as this crystal's is often half the real one, or less."]}, "run_times": {"this_property": ["The learned potential PET-OMat, relaxations of a supercell with a vacancy (63 atoms, 1 defect position): 23 s on 16 vCPUs (Intel Xeon).", "r²SCAN+rVV10 relaxation in a fixed cell, 2 runs (2×2×2 k-mesh, 4 steps): 29 s (63 atoms) and 34 s (64 atoms) on 16 vCPUs (AMD EPYC).", "r²SCAN+rVV10 single point, 4 runs (63 atoms): from 33 s (2×2×2 k-mesh) to 55 s (2×2×2 k-mesh, spin-polarised) on 16 vCPUs (AMD EPYC), summing to 2.9 min.", "r²SCAN+rVV10 single point, 2 runs (8 atoms): 8 s (4×4×4 k-mesh) and 10 s (6×6×6 k-mesh) on 4 vCPUs (AMD EPYC).", "Together these used 71 vCPU-minutes.", "Its runs, timed or not, include those on the perfect crystal, but not any shared ones behind its element's energy."]}}